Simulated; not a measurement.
{"formula": "TiBe12", "space_group": "I4/mmm", "property": "relaxed structure and ground state", "method": {"name": "r²SCAN", "program": "VASP 6.6.1", "in_general": "The crystal is relaxed with density functional theory in VASP, a plane-wave PAW code, using r²SCAN, a meta-GGA functional, with spin. DFT starts from a learned potential's guess (PET-MAD or PET-OMat) where that lies near the starting structure, and from the starting structure too where the guess goes far. A few collinear magnetic orders are tried wherever a moment survives, and the relaxation keeps the starting symmetry unless such an order lowers it. All this is at 0 K, for perfectly ordered crystals, without zero-point energy, spin–orbit coupling, a Hubbard U or long-range dispersion forces. VASP gives the energies, forces and stresses, and our own optimiser moves the atoms and the cell, with the stress corrected for the finite cutoff."}, "structure": {"cell": {"a": 7.32, "c": 4.157}, "sites": [["Ti", "2a", 0, 0, 0], ["Be", "8f", 0.25, 0.25, 0.25], ["Be", "8i", 0.3512, 0, 0], ["Be", "8j", 0.2833, 0.5, 0]], "relaxed_in": "r²SCAN", "starting_structure": "a calculated one from the Materials Project", "before_relaxation": {"space_group": "I4/mmm", "cell": {"a": 7.325, "c": 4.164}, "sites": [["Ti", "2a", 0, 0, 0], ["Be", "8f", 0.25, 0.25, 0.25], ["Be", "8i", 0.3508, 0, 0], ["Be", "8j", 0.2829, 0.5, 0]]}}, "values": {"volume_Å3_per_atom": 8.57, "density_g_per_cm3": 2.33, "formation_energy_eV_per_atom": -0.155, "cohesive_energy_eV_per_atom": 4.02, "band_gap_eV": 0.0, "magnetic_order": "none"}, "notes_on_the_results": {"notes": ["Relaxed TiBe₁₂: space group I4/mmm, 13 atoms in the primitive cell, 8.57 Å³ per atom, 2.33 g/cm³", "Neighbours: Ti has 20 Be (4 at 2.57, 8 at 2.61 and 8 at 2.79 Å). Be1 has 10 Be (2 at 2.08, 4 at 2.12 and 4 at 2.23 Å) and 2 Ti at 2.79 Å [icosahedron]. Be2 has 13 Be at 2.18 to 2.59 Å and 1 Ti at 2.57 Å. Be3 has 10 Be at 2.12 to 2.34 Å and 2 Ti at 2.61 Å [distorted icosahedron].", "Formation energy: −0.155 eV per atom, from ω-Ti (space group P6/mmm, lower in r²SCAN than its usual form) and hcp Be (space group P6_3/mmc).", "Magnetism: no moments survive from a start with parallel spins.", "Band gap (r²SCAN): none, so it is a metal. The density of states at the Fermi level, averaged over about 0.1 eV, is 0.22 per eV per atom."]}, "run_times": {"this_calculation": ["VASP, r²SCAN single point, 2 runs (13 atoms): 60 s (45 k-points, spin-polarised, light settings) and 95 s (384 k-points) on 4 vCPUs (Intel Xeon).", "The learned potential PET-OMat, finite-difference Hessian to precondition DFT's relaxation, 2 runs (13 atoms): 9 to 12 s each on 4 vCPUs (AMD EPYC).", "VASP, r²SCAN relaxation (13 atoms, 160 k-points, 3 steps): 2.8 min on 4 vCPUs (Intel Xeon).", "VASP, r²SCAN relaxation (13 atoms, 384 k-points, 2 steps): 83 s on 16 vCPUs (AMD EPYC).", "VASP, r²SCAN single point with band energies (13 atoms, 384 k-points, bands at 129 k-points): 3.3 min on 4 vCPUs (Intel Xeon).", "Together these used 58 vCPU-minutes."]}}